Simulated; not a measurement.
{"material": "amorphous Y₀.₇Si₀.₃O₁.₄₁N₀.₁₆ on GaN", "family": "amorphous insulators on GaN and silicon carbide", "design": {"channel": "GaN", "host": "Y", "guest": "Si", "share": 0.3, "nitrogen": 0.1}, "what": "one periodic stack of amorphous Y₀.₇Si₀.₃O₁.₄₁N₀.₁₆ and GaN(0001), with two interfaces", "formula": "Ga120Y30H18N128O68Si13", "method": "Quenched from the melt with the learned potential PET-MAD, and partly relaxed in r²SCAN with the channel's inner planes held. The barriers use this stack's line-up, HSE06 edges for the channel, and dielectric-dependent PBE0 edges for the vibrating glass. The channel is two mirrored halves, whose backs are capped with hydrogen and face each other across a gap.", "check_against_measurements": {"summary": "Barriers for holes were compared with 18 photoemission values from three groups, mostly of simple oxides on GaN. A change of insulator within one group's values was 0.63 eV off, against 1.03 eV for predicting no change, but among the metal oxides alone it was hardly better than predicting no change. Barriers for electrons failed the same check (1.6 eV off, no better than no change), and oxynitrides, the interface's own dipole and the other properties are unchecked.", "properties": {"barrier for holes": {"bar": "missed, with an error in a change of 0.63 eV, where 0.5 was allowed and predicting no change gives 1.03", "least_change_taken_as_resolved": "0.65 eV"}}, "failed": {"barrier for electrons": "an error in a change of 1.63 eV, against a bar of 0.50 and 1.60 for predicting no change"}}, "known_limit": "Against 12 measured cases on GaN and SiC, ten of this method's conduction edges were within about 0.8 eV, as often high as low. MgO's was about 3 eV too low, and that of an oxide of Al and Ti 1.5 eV too high. So a change in the barrier for electrons between insulators was no better than predicting none.", "caveats": ["By our own rule, a cell is partly crystallised if its cations' strongest Bragg peak is over half a perfect crystal's. Glassy ones have 0.15 to 0.4 of it, and some lie between.", "The hybrid's gaps of these glasses can miss those of real films by about 2 eV either way. Silica's is 9.9 eV against a measured 8.9 (Afanas'ev and Stesmans, 2000), and MgO's barriers on GaN are 2.3 eV for holes and 0.1 for electrons, against a measured 1.2 and 2.8 (Supardan and colleagues, 2019)."], "quench_ps": 13.8, "partly_crystallised": false, "strongest_bragg_peak_of_the_cations": 0.347, "barriers_ev": {"electrons": 2.749, "holes": -0.198}, "r2scan_gap_at_one_k_point_ev": 0.738, "largest_force_left_ev_angstrom": 0.121, "structure_from_learned_potential": {"lattice_angstrom": [[9.567, 5.524, 0.0], [-9.567, 5.524, 0.0], [0.0, 0.0, 46.891]], "sites_fractional": [["Ga", 0.0004, 0.4987, 0.5926], ["Ga", 0.1679, 0.8362, 0.5995], ["Ga", 0.0059, 0.0061, 0.5965], ["Ga", 0.1629, 0.3298, 0.5993], ["Ga", 0.335, 0.6708, 0.5992], ["Ga", 0.3311, 0.1664, 0.5956], ["Ga", 0.4912, 0.4974, 0.6038], ["Ga", 0.6766, 0.8439, 0.6008], ["Ga", 0.4989, 0.0008, 0.5937], ["Ga", 0.6543, 0.3249, 0.6024], ["Ga", 0.8326, 0.6686, 0.5918], ["Ga", 0.8325, 0.1737, 0.5966], ["N", 0.1663, 0.6685, 0.5852], ["N", 0.3305, 0.9989, 0.5826], ["N", 0.1682, 0.1702, 0.5824], ["N", 0.3318, 0.5026, 0.5863], ["N", 0.5049, 0.8322, 0.5849], ["N", 0.4993, 0.3388, 0.5858], ["N", 0.6628, 0.6668, 0.5877], ["N", 0.837, 0.0073, 0.5845], ["N", 0.6647, 0.1706, 0.5837], ["N", 0.8283, 0.4959, 0.5877], ["N", 0.0012, 0.8316, 0.5835], ["N", 0.9998, 0.3354, 0.5826], ["Ga", 0.1686, 0.6687, 0.5425], ["Ga", 0.3326, 0.0002, 0.5418], ["Ga", 0.167, 0.1677, 0.542], ["Ga", 0.3332, 0.4998, 0.5441], ["Ga", 0.501, 0.8323, 0.543], ["Ga", 0.5001, 0.3348, 0.5438], ["Ga", 0.6629, 0.6662, 0.5435], ["Ga", 0.8335, 0.0007, 0.5429], ["Ga", 0.6668, 0.1679, 0.5424], ["Ga", 0.8312, 0.4974, 0.5423], ["Ga", 0.0023, 0.8348, 0.5419], ["Ga", 0.0008, 0.3322, 0.5416], ["N", 0.0, 0.5, 0.5293], ["N", 0.1667, 0.8333, 0.5293], ["N", 0.0, 0.0, 0.5293], ["N", 0.1667, 0.3333, 0.5293], ["N", 0.3333, 0.6667, 0.5293], ["N", 0.3333, 0.1667, 0.5293], ["N", 0.5, 0.5, 0.5293], ["N", 0.6667, 0.8333, 0.5293], ["N", 0.5, 0.0, 0.5293], ["N", 0.6667, 0.3333, 0.5293], ["N", 0.8333, 0.6667, 0.5293], ["N", 0.8333, 0.1667, 0.5293], ["Ga", 0.0, 0.5, 0.4876], ["Ga", 0.1667, 0.8333, 0.4876], ["Ga", 0.0, 0.0, 0.4876], ["Ga", 0.1667, 0.3333, 0.4876], ["Ga", 0.3333, 0.6667, 0.4876], ["Ga", 0.3333, 0.1667, 0.4876], ["Ga", 0.5, 0.5, 0.4876], ["Ga", 0.6667, 0.8333, 0.4876], ["Ga", 0.5, 0.0, 0.4876], ["Ga", 0.6667, 0.3333, 0.4876], ["Ga", 0.8333, 0.6667, 0.4876], ["Ga", 0.8333, 0.1667, 0.4876], ["N", 0.1667, 0.6667, 0.4739], ["N", 0.3333, 1.0, 0.4739], ["N", 0.1667, 0.1667, 0.4739], ["N", 0.3333, 0.5, 0.4739], ["N", 0.5, 0.8333, 0.4739], ["N", 0.5, 0.3333, 0.4739], ["N", 0.6667, 0.6667, 0.4739], ["N", 0.8333, 1.0, 0.4739], ["N", 0.6667, 0.1667, 0.4739], ["N", 0.8333, 0.5, 0.4739], ["N", 0.0, 0.8333, 0.4739], ["N", 1.0, 0.3333, 0.4739], ["Ga", 0.1667, 0.6667, 0.4322], ["Ga", 0.3333, 1.0, 0.4322], ["Ga", 0.1667, 0.1667, 0.4322], ["Ga", 0.3333, 0.5, 0.4322], ["Ga", 0.5, 0.8333, 0.4322], ["Ga", 0.5, 0.3333, 0.4322], ["Ga", 0.6667, 0.6667, 0.4322], ["Ga", 0.8333, 1.0, 0.4322], ["Ga", 0.6667, 0.1667, 0.4322], ["Ga", 0.8333, 0.5, 0.4322], ["Ga", 0.0, 0.8333, 0.4322], ["Ga", 1.0, 0.3333, 0.4322], ["N", 0.0, 0.5, 0.4185], ["N", 0.1667, 0.8333, 0.4185], ["N", 0.0, 0.0, 0.4185], ["N", 0.1667, 0.3333, 0.4185], ["N", 0.3333, 0.6667, 0.4185], ["N", 0.3333, 0.1667, 0.4185], ["N", 0.5, 0.5, 0.4185], ["N", 0.6667, 0.8333, 0.4185], ["N", 0.5, 0.0, 0.4185], ["N", 0.6667, 0.3333, 0.4185], ["N", 0.8333, 0.6667, 0.4185], ["N", 0.8333, 0.1667, 0.4185], ["Ga", 0.0, 0.5, 0.3768], ["Ga", 0.1667, 0.8333, 0.3768], ["Ga", 0.0, 0.0, 0.3768], ["Ga", 0.1667, 0.3333, 0.3768], ["Ga", 0.3333, 0.6667, 0.3768], ["Ga", 0.3333, 0.1667, 0.3768], ["Ga", 0.5, 0.5, 0.3768], ["Ga", 0.6667, 0.8333, 0.3768], ["Ga", 0.5, 0.0, 0.3768], ["Ga", 0.6667, 0.3333, 0.3768], ["Ga", 0.8333, 0.6667, 0.3768], ["Ga", 0.8333, 0.1667, 0.3768], ["N", 0.1667, 0.6667, 0.3632], ["N", 0.3333, 1.0, 0.3632], ["N", 0.1667, 0.1667, 0.3632], ["N", 0.3333, 0.5, 0.3632], ["N", 0.5, 0.8333, 0.3632], ["N", 0.5, 0.3333, 0.3632], ["N", 0.6667, 0.6667, 0.3632], ["N", 0.8333, 1.0, 0.3632], ["N", 0.6667, 0.1667, 0.3632], ["N", 0.8333, 0.5, 0.3632], ["N", 0.0, 0.8333, 0.3632], ["N", 1.0, 0.3333, 0.3632], ["H", 0.3333, 1.0, 0.3414], ["H", 0.1667, 0.1667, 0.3414], ["H", 0.3333, 0.5, 0.3414], ["H", 0.5, 0.8333, 0.3414], ["H", 0.6667, 0.6667, 0.3414], ["H", 0.6667, 0.1667, 0.3414], ["H", 0.8333, 0.5, 0.3414], ["H", 0.0, 0.8333, 0.3414], ["H", 1.0, 0.3333, 0.3414], ["Ga", 0.0008, 0.5016, 0.9977], ["Ga", 0.1641, 0.8346, 0.9989], ["Ga", 0.0039, 0.0008, 0.999], ["Ga", 0.1673, 0.3339, 0.9996], ["Ga", 0.335, 0.6691, 0.9974], ["Ga", 0.3424, 0.1754, 0.9975], ["Ga", 0.4997, 0.5045, 0.0008], ["Ga", 0.6676, 0.8349, 0.0048], ["Ga", 0.5025, 0.0025, 0.0018], ["Ga", 0.6724, 0.3346, 0.0042], ["Ga", 0.8271, 0.6613, 0.9995], ["Ga", 0.8359, 0.1654, 0.0005], ["N", 0.1688, 0.6686, 0.0122], ["N", 0.3338, 0.0033, 0.0122], ["N", 0.1714, 0.168, 0.0128], ["N", 0.3328, 0.5027, 0.0133], ["N", 0.4975, 0.8343, 0.0144], ["N", 0.5053, 0.3398, 0.0137], ["N", 0.6662, 0.666, 0.0151], ["N", 0.8382, 0.0021, 0.0141], ["N", 0.6695, 0.1652, 0.0152], ["N", 0.8386, 0.5019, 0.0144], ["N", 0.9964, 0.8307, 0.0127], ["N", 0.9997, 0.3346, 0.0127], ["Ga", 0.1672, 0.6668, 0.0543], ["Ga", 0.3327, 0.0006, 0.0547], ["Ga", 0.1675, 0.1669, 0.0546], ["Ga", 0.3331, 0.5007, 0.0551], ["Ga", 0.4982, 0.8327, 0.0559], ["Ga", 0.4996, 0.3339, 0.0556], ["Ga", 0.6669, 0.6655, 0.0562], ["Ga", 0.8352, 0.0012, 0.0558], ["Ga", 0.6673, 0.1659, 0.0564], ["Ga", 0.8355, 0.5013, 0.0557], ["Ga", 0.9995, 0.833, 0.0547], ["Ga", 0.0002, 0.3342, 0.0548], ["N", 0.0, 0.5, 0.069], ["N", 0.1667, 0.8333, 0.069], ["N", 0.0, 0.0, 0.069], ["N", 0.1667, 0.3333, 0.069], ["N", 0.3333, 0.6667, 0.069], ["N", 0.3333, 0.1667, 0.069], ["N", 0.5, 0.5, 0.069], ["N", 0.6667, 0.8333, 0.069], ["N", 0.5, 0.0, 0.069], ["N", 0.6667, 0.3333, 0.069], ["N", 0.8333, 0.6667, 0.069], ["N", 0.8333, 0.1667, 0.069], ["Ga", 0.0, 0.5, 0.1108], ["Ga", 0.1667, 0.8333, 0.1108], ["Ga", 0.0, 0.0, 0.1108], ["Ga", 0.1667, 0.3333, 0.1108], ["Ga", 0.3333, 0.6667, 0.1108], ["Ga", 0.3333, 0.1667, 0.1108], ["Ga", 0.5, 0.5, 0.1108], ["Ga", 0.6667, 0.8333, 0.1108], ["Ga", 0.5, 0.0, 0.1108], ["Ga", 0.6667, 0.3333, 0.1108], ["Ga", 0.8333, 0.6667, 0.1108], ["Ga", 0.8333, 0.1667, 0.1108], ["N", 0.1667, 0.6667, 0.1244], ["N", 0.3333, 1.0, 0.1244], ["N", 0.1667, 0.1667, 0.1244], ["N", 0.3333, 0.5, 0.1244], ["N", 0.5, 0.8333, 0.1244], ["N", 0.5, 0.3333, 0.1244], ["N", 0.6667, 0.6667, 0.1244], ["N", 0.8333, 1.0, 0.1244], ["N", 0.6667, 0.1667, 0.1244], ["N", 0.8333, 0.5, 0.1244], ["N", 0.0, 0.8333, 0.1244], ["N", 1.0, 0.3333, 0.1244], ["Ga", 0.1667, 0.6667, 0.1662], ["Ga", 0.3333, 1.0, 0.1662], ["Ga", 0.1667, 0.1667, 0.1662], ["Ga", 0.3333, 0.5, 0.1662], ["Ga", 0.5, 0.8333, 0.1662], ["Ga", 0.5, 0.3333, 0.1662], ["Ga", 0.6667, 0.6667, 0.1662], ["Ga", 0.8333, 1.0, 0.1662], ["Ga", 0.6667, 0.1667, 0.1662], ["Ga", 0.8333, 0.5, 0.1662], ["Ga", 0.0, 0.8333, 0.1662], ["Ga", 1.0, 0.3333, 0.1662], ["N", 0.0, 0.5, 0.1798], ["N", 0.1667, 0.8333, 0.1798], ["N", 0.0, 0.0, 0.1798], ["N", 0.1667, 0.3333, 0.1798], ["N", 0.3333, 0.6667, 0.1798], ["N", 0.3333, 0.1667, 0.1798], ["N", 0.5, 0.5, 0.1798], ["N", 0.6667, 0.8333, 0.1798], ["N", 0.5, 0.0, 0.1798], ["N", 0.6667, 0.3333, 0.1798], ["N", 0.8333, 0.6667, 0.1798], ["N", 0.8333, 0.1667, 0.1798], ["Ga", 0.0, 0.5, 0.2216], ["Ga", 0.1667, 0.8333, 0.2216], ["Ga", 0.0, 0.0, 0.2216], ["Ga", 0.1667, 0.3333, 0.2216], ["Ga", 0.3333, 0.6667, 0.2216], ["Ga", 0.3333, 0.1667, 0.2216], ["Ga", 0.5, 0.5, 0.2216], ["Ga", 0.6667, 0.8333, 0.2216], ["Ga", 0.5, 0.0, 0.2216], ["Ga", 0.6667, 0.3333, 0.2216], ["Ga", 0.8333, 0.6667, 0.2216], ["Ga", 0.8333, 0.1667, 0.2216], ["N", 0.1667, 0.6667, 0.2352], ["N", 0.3333, 1.0, 0.2352], ["N", 0.1667, 0.1667, 0.2352], ["N", 0.3333, 0.5, 0.2352], ["N", 0.5, 0.8333, 0.2352], ["N", 0.5, 0.3333, 0.2352], ["N", 0.6667, 0.6667, 0.2352], ["N", 0.8333, 1.0, 0.2352], ["N", 0.6667, 0.1667, 0.2352], ["N", 0.8333, 0.5, 0.2352], ["N", 0.0, 0.8333, 0.2352], ["N", 1.0, 0.3333, 0.2352], ["H", 0.3333, 1.0, 0.257], ["H", 0.1667, 0.1667, 0.257], ["H", 0.3333, 0.5, 0.257], ["H", 0.5, 0.8333, 0.257], ["H", 0.6667, 0.6667, 0.257], ["H", 0.6667, 0.1667, 0.257], ["H", 0.8333, 0.5, 0.257], ["H", 0.0, 0.8333, 0.257], ["H", 1.0, 0.3333, 0.257], ["N", 0.0184, 0.4106, 0.6754], ["Y", 0.019, 0.8509, 0.7139], ["Y", 0.2499, 0.7188, 0.8642], ["O", 0.5378, 0.2042, 0.6996], ["O", 0.321, 0.7571, 0.7691], ["O", 0.5894, 0.6516, 0.7698], ["O", 0.124, 0.574, 0.8332], ["O", 0.4526, 0.2911, 0.901], ["O", 0.8126, 0.8916, 0.8487], ["O", 0.0597, 0.551, 0.7704], ["N", 0.1991, 0.8637, 0.6398], ["Y", 0.6768, 0.7169, 0.8146], ["O", 0.5826, 0.7271, 0.9174], ["Y", 0.7285, 0.5465, 0.7655], ["O", 0.5771, 0.8526, 0.8265], ["O", 0.9259, 0.2867, 0.896], ["O", 0.273, 0.4116, 0.764], ["O", 0.3288, 0.7059, 0.6391], ["O", 0.7705, 0.5316, 0.9041], ["Y", 0.1911, 0.1846, 0.935], ["Si", 0.9776, 0.2732, 0.6547], ["O", 0.6747, 0.1365, 0.8008], ["O", 0.4155, 0.1241, 0.8031], ["O", 0.416, 0.9116, 0.6809], ["Si", 0.3768, 0.1271, 0.89], ["Y", 0.0133, 0.9648, 0.8687], ["O", 0.6083, 0.2906, 0.6403], ["Y", 0.1603, 0.4448, 0.8015], ["O", 0.7183, 0.0156, 0.8979], ["Y", 0.3995, 0.8112, 0.7224], ["O", 0.8687, 0.7985, 0.902], ["O", 0.1526, 0.0003, 0.8299], ["O", 0.7166, 0.1932, 0.8594], ["Y", 0.4119, 0.2904, 0.6698], ["O", 0.915, 0.6864, 0.8578], ["N", 0.0198, 0.9835, 0.6351], ["Si", 0.8856, 0.9658, 0.6555], ["Y", 0.5985, 0.4155, 0.9372], ["O", 0.7995, 0.1418, 0.9602], ["N", 0.7981, 0.6907, 0.7266], ["O", 0.1179, 0.8053, 0.7852], ["O", 0.4035, 0.1546, 0.8549], ["O", 0.8084, 0.4261, 0.7976], ["O", 0.1696, 0.6864, 0.9089], ["Si", 0.17, 0.0003, 0.6499], ["O", 0.1649, 0.3381, 0.9606], ["O", 0.68, 0.2138, 0.9175], ["O", 0.2968, 0.3521, 0.6993], ["O", 0.3293, 0.8987, 0.8341], ["Y", 0.3846, 0.4465, 0.8683], ["O", 0.0032, 0.009, 0.9597], ["Si", 0.6035, 0.3445, 0.7194], ["O", 0.2106, 0.0591, 0.8962], ["Y", 0.8182, 0.9394, 0.9329], ["Y", 0.1671, 0.4948, 0.9326], ["O", 0.9044, 0.1107, 0.6699], ["O", 0.9935, 0.0939, 0.9062], ["O", 0.5855, 0.946, 0.75], ["Y", 0.3764, 0.3146, 0.7903], ["O", 0.3754, 0.2182, 0.9592], ["O", 0.1576, 0.8345, 0.9591], ["Y", 0.9718, 0.6244, 0.8154], ["Y", 0.7308, 0.8552, 0.7465], ["Y", 0.0263, 0.9507, 0.7865], ["O", 0.8163, 0.9376, 0.7907], ["Y", 0.6117, 0.8139, 0.8734], ["O", 0.0148, 0.1726, 0.8552], ["O", 0.5073, 0.5361, 0.9597], ["N", 0.2005, 0.3581, 0.8986], ["N", 0.1273, 0.3128, 0.6373], ["O", 0.6529, 0.8181, 0.9657], ["O", 0.98, 0.294, 0.7366], ["O", 0.489, 0.9851, 0.6327], ["O", 0.5858, 0.4468, 0.8101], ["O", 0.3025, 0.1407, 0.6345], ["Y", 0.9714, 0.6667, 0.9346], ["O", 0.5262, 0.0302, 0.9607], ["Si", 0.16, 0.7209, 0.7625], ["Y", 0.6868, 0.6716, 0.6865], ["O", 0.5586, 0.7316, 0.7099], ["Si", 0.5194, 0.6865, 0.9492], ["Si", 0.3139, 0.0352, 0.8297], ["O", 0.0086, 0.515, 0.958], ["Y", 0.3368, 0.866, 0.9357], ["N", 0.1462, 0.7471, 0.7275], ["Si", 0.3484, 0.8597, 0.6498], ["Y", 0.1237, 0.2172, 0.735], ["Y", 0.8198, 0.0798, 0.8256], ["Si", 0.7927, 0.6532, 0.8815], ["O", 0.8326, 0.2276, 0.6343], ["O", 0.5926, 0.4503, 0.6959], ["O", 0.8539, 0.7148, 0.7958], ["Y", 0.8293, 0.2759, 0.7689], ["O", 0.4633, 0.4874, 0.643], ["O", 0.8797, 0.8636, 0.6805], ["O", 0.6431, 0.6198, 0.8662], ["O", 0.6804, 0.309, 0.9647], ["O", 0.7314, 0.8781, 0.6391], ["Y", 0.0427, 0.5002, 0.7182], ["Si", 0.0409, 0.2382, 0.8872], ["Y", 0.6314, 0.2812, 0.8255], ["O", 0.9682, 0.2559, 0.7986], ["O", 0.5153, 0.3621, 0.7464], ["Y", 0.4298, 0.5231, 0.7327], ["O", 0.9731, 0.9847, 0.7397], ["N", 0.3644, 0.6817, 0.9558], ["Y", 0.4901, 0.9285, 0.7944], ["O", 0.3932, 0.6486, 0.8697], ["O", 0.1877, 0.0358, 0.6834], ["O", 0.7551, 0.3858, 0.7332], ["O", 0.2736, 0.5822, 0.7117], ["O", 0.4134, 0.0073, 0.899], ["Si", 0.6732, 0.1694, 0.951], ["Y", 0.2577, 0.4945, 0.6677], ["Y", 0.6319, 0.1414, 0.6647], ["O", 0.7958, 0.6187, 0.9612], ["O", 0.1957, 0.1413, 0.7706], ["O", 0.3053, 0.3987, 0.8259], ["Si", 0.7562, 0.1766, 0.8916]]}, "structure_after_r2scan": {"lattice_angstrom": [[9.567, 5.524, 0.0], [-9.567, 5.524, 0.0], [0.0, 0.0, 46.891]], "sites_fractional": [["Ga", 0.0009, 0.4973, 0.5935], ["Ga", 0.1683, 0.8338, 0.5998], ["Ga", 0.0064, 0.0044, 0.5969], ["Ga", 0.1627, 0.327, 0.6001], ["Ga", 0.3358, 0.6687, 0.5995], ["Ga", 0.3312, 0.1639, 0.5962], ["Ga", 0.4897, 0.4935, 0.6043], ["Ga", 0.677, 0.842, 0.601], ["Ga", 0.4992, 0.9989, 0.5946], ["Ga", 0.6546, 0.3233, 0.6023], ["Ga", 0.8337, 0.6685, 0.5924], ["Ga", 0.8324, 0.1707, 0.597], ["N", 0.1671, 0.6668, 0.5852], ["N", 0.3315, 0.9971, 0.5828], ["N", 0.1689, 0.1684, 0.5826], ["N", 0.3314, 0.5005, 0.5864], ["N", 0.5056, 0.8309, 0.585], ["N", 0.4987, 0.3362, 0.5859], ["N", 0.6628, 0.6649, 0.5876], ["N", 0.8376, 0.0051, 0.5844], ["N", 0.6649, 0.1682, 0.5839], ["N", 0.8289, 0.4953, 0.5872], ["N", 0.0024, 0.8305, 0.5835], ["N", 0.9994, 0.3336, 0.583], ["Ga", 0.1684, 0.6684, 0.5429], ["Ga", 0.3328, 0.0001, 0.5422], ["Ga", 0.1672, 0.1677, 0.5423], ["Ga", 0.3331, 0.4996, 0.5445], ["Ga", 0.501, 0.8323, 0.5433], ["Ga", 0.4998, 0.3345, 0.5442], ["Ga", 0.6628, 0.6659, 0.5439], ["Ga", 0.8337, 0.0007, 0.5431], ["Ga", 0.6667, 0.1676, 0.5428], ["Ga", 0.8313, 0.4973, 0.5427], ["Ga", 0.0023, 0.8347, 0.5422], ["Ga", 0.0008, 0.3321, 0.5421], ["N", 0.0, 0.5, 0.5293], ["N", 0.1667, 0.8333, 0.5293], ["N", 0.0, 0.0, 0.5293], ["N", 0.1667, 0.3333, 0.5293], ["N", 0.3333, 0.6667, 0.5293], ["N", 0.3333, 0.1667, 0.5293], ["N", 0.5, 0.5, 0.5293], ["N", 0.6667, 0.8333, 0.5293], ["N", 0.5, 0.0, 0.5293], ["N", 0.6667, 0.3333, 0.5293], ["N", 0.8333, 0.6667, 0.5293], ["N", 0.8333, 0.1667, 0.5293], ["Ga", 0.0, 0.5, 0.4876], ["Ga", 0.1667, 0.8333, 0.4876], ["Ga", 0.0, 0.0, 0.4876], ["Ga", 0.1667, 0.3333, 0.4876], ["Ga", 0.3333, 0.6667, 0.4876], ["Ga", 0.3333, 0.1667, 0.4876], ["Ga", 0.5, 0.5, 0.4876], ["Ga", 0.6667, 0.8333, 0.4876], ["Ga", 0.5, 0.0, 0.4876], ["Ga", 0.6667, 0.3333, 0.4876], ["Ga", 0.8333, 0.6667, 0.4876], ["Ga", 0.8333, 0.1667, 0.4876], ["N", 0.1667, 0.6667, 0.4739], ["N", 0.3333, 1.0, 0.4739], ["N", 0.1667, 0.1667, 0.4739], ["N", 0.3333, 0.5, 0.4739], ["N", 0.5, 0.8333, 0.4739], ["N", 0.5, 0.3333, 0.4739], ["N", 0.6667, 0.6667, 0.4739], ["N", 0.8333, 1.0, 0.4739], ["N", 0.6667, 0.1667, 0.4739], ["N", 0.8333, 0.5, 0.4739], ["N", 0.0, 0.8333, 0.4739], ["N", 1.0, 0.3333, 0.4739], ["Ga", 0.1667, 0.6667, 0.4322], ["Ga", 0.3333, 1.0, 0.4322], ["Ga", 0.1667, 0.1667, 0.4322], ["Ga", 0.3333, 0.5, 0.4322], ["Ga", 0.5, 0.8333, 0.4322], ["Ga", 0.5, 0.3333, 0.4322], ["Ga", 0.6667, 0.6667, 0.4322], ["Ga", 0.8333, 1.0, 0.4322], ["Ga", 0.6667, 0.1667, 0.4322], ["Ga", 0.8333, 0.5, 0.4322], ["Ga", 0.0, 0.8333, 0.4322], ["Ga", 1.0, 0.3333, 0.4322], ["N", 0.0, 0.5, 0.4185], ["N", 0.1667, 0.8333, 0.4185], ["N", 0.0, 0.0, 0.4185], ["N", 0.1667, 0.3333, 0.4185], ["N", 0.3333, 0.6667, 0.4185], ["N", 0.3333, 0.1667, 0.4185], ["N", 0.5, 0.5, 0.4185], ["N", 0.6667, 0.8333, 0.4185], ["N", 0.5, 0.0, 0.4185], ["N", 0.6667, 0.3333, 0.4185], ["N", 0.8333, 0.6667, 0.4185], ["N", 0.8333, 0.1667, 0.4185], ["Ga", 0.0, 0.5, 0.3768], ["Ga", 0.1667, 0.8333, 0.3768], ["Ga", 0.0, 0.0, 0.3768], ["Ga", 0.1667, 0.3333, 0.3768], ["Ga", 0.3333, 0.6667, 0.3768], ["Ga", 0.3333, 0.1667, 0.3768], ["Ga", 0.5, 0.5, 0.3768], ["Ga", 0.6667, 0.8333, 0.3768], ["Ga", 0.5, 0.0, 0.3768], ["Ga", 0.6667, 0.3333, 0.3768], ["Ga", 0.8333, 0.6667, 0.3768], ["Ga", 0.8333, 0.1667, 0.3768], ["N", 0.1667, 0.6667, 0.3632], ["N", 0.3333, 1.0, 0.3632], ["N", 0.1667, 0.1667, 0.3632], ["N", 0.3333, 0.5, 0.3632], ["N", 0.5, 0.8333, 0.3632], ["N", 0.5, 0.3333, 0.3632], ["N", 0.6667, 0.6667, 0.3632], ["N", 0.8333, 1.0, 0.3632], ["N", 0.6667, 0.1667, 0.3632], ["N", 0.8333, 0.5, 0.3632], ["N", 0.0, 0.8333, 0.3632], ["N", 1.0, 0.3333, 0.3632], ["H", 0.3333, 1.0, 0.3414], ["H", 0.1667, 0.1667, 0.3414], ["H", 0.3333, 0.5, 0.3414], ["H", 0.5, 0.8333, 0.3414], ["H", 0.6667, 0.6667, 0.3414], ["H", 0.6667, 0.1667, 0.3414], ["H", 0.8333, 0.5, 0.3414], ["H", 0.0, 0.8333, 0.3414], ["H", 1.0, 0.3333, 0.3414], ["Ga", 0.0002, 0.5008, 0.9977], ["Ga", 0.1631, 0.8337, 0.9989], ["Ga", 0.0026, 0.0005, 0.999], ["Ga", 0.1669, 0.3334, 0.9994], ["Ga", 0.3341, 0.668, 0.9975], ["Ga", 0.3411, 0.1746, 0.9975], ["Ga", 0.4994, 0.5041, 0.0007], ["Ga", 0.6668, 0.8344, 0.0048], ["Ga", 0.5017, 0.0019, 0.0018], ["Ga", 0.6717, 0.3345, 0.0041], ["Ga", 0.8273, 0.6617, 0.9997], ["Ga", 0.8345, 0.1651, 0.0004], ["N", 0.1682, 0.6679, 0.0124], ["N", 0.3333, 0.0028, 0.0123], ["N", 0.1706, 0.1676, 0.0129], ["N", 0.3325, 0.5019, 0.0135], ["N", 0.497, 0.8342, 0.0146], ["N", 0.5048, 0.3396, 0.0138], ["N", 0.6658, 0.6658, 0.0153], ["N", 0.837, 0.002, 0.0142], ["N", 0.6686, 0.165, 0.0153], ["N", 0.8381, 0.5013, 0.0145], ["N", 0.9965, 0.8311, 0.013], ["N", 0.9991, 0.3338, 0.0128], ["Ga", 0.1671, 0.6667, 0.0542], ["Ga", 0.3326, 0.0005, 0.0546], ["Ga", 0.1674, 0.1669, 0.0545], ["Ga", 0.333, 0.5006, 0.0549], ["Ga", 0.4981, 0.8328, 0.0558], ["Ga", 0.4996, 0.3341, 0.0554], ["Ga", 0.6669, 0.6655, 0.0561], ["Ga", 0.8351, 0.0013, 0.0556], ["Ga", 0.6671, 0.1659, 0.0563], ["Ga", 0.8355, 0.5013, 0.0556], ["Ga", 0.9994, 0.833, 0.0547], ["Ga", 0.0001, 0.3342, 0.0547], ["N", 0.0, 0.5, 0.069], ["N", 0.1667, 0.8333, 0.069], ["N", 0.0, 0.0, 0.069], ["N", 0.1667, 0.3333, 0.069], ["N", 0.3333, 0.6667, 0.069], ["N", 0.3333, 0.1667, 0.069], ["N", 0.5, 0.5, 0.069], ["N", 0.6667, 0.8333, 0.069], ["N", 0.5, 0.0, 0.069], ["N", 0.6667, 0.3333, 0.069], ["N", 0.8333, 0.6667, 0.069], ["N", 0.8333, 0.1667, 0.069], ["Ga", 0.0, 0.5, 0.1108], ["Ga", 0.1667, 0.8333, 0.1108], ["Ga", 0.0, 0.0, 0.1108], ["Ga", 0.1667, 0.3333, 0.1108], ["Ga", 0.3333, 0.6667, 0.1108], ["Ga", 0.3333, 0.1667, 0.1108], ["Ga", 0.5, 0.5, 0.1108], ["Ga", 0.6667, 0.8333, 0.1108], ["Ga", 0.5, 0.0, 0.1108], ["Ga", 0.6667, 0.3333, 0.1108], ["Ga", 0.8333, 0.6667, 0.1108], ["Ga", 0.8333, 0.1667, 0.1108], ["N", 0.1667, 0.6667, 0.1244], ["N", 0.3333, 1.0, 0.1244], ["N", 0.1667, 0.1667, 0.1244], ["N", 0.3333, 0.5, 0.1244], ["N", 0.5, 0.8333, 0.1244], ["N", 0.5, 0.3333, 0.1244], ["N", 0.6667, 0.6667, 0.1244], ["N", 0.8333, 1.0, 0.1244], ["N", 0.6667, 0.1667, 0.1244], ["N", 0.8333, 0.5, 0.1244], ["N", 0.0, 0.8333, 0.1244], ["N", 1.0, 0.3333, 0.1244], ["Ga", 0.1667, 0.6667, 0.1662], ["Ga", 0.3333, 1.0, 0.1662], ["Ga", 0.1667, 0.1667, 0.1662], ["Ga", 0.3333, 0.5, 0.1662], ["Ga", 0.5, 0.8333, 0.1662], ["Ga", 0.5, 0.3333, 0.1662], ["Ga", 0.6667, 0.6667, 0.1662], ["Ga", 0.8333, 1.0, 0.1662], ["Ga", 0.6667, 0.1667, 0.1662], ["Ga", 0.8333, 0.5, 0.1662], ["Ga", 0.0, 0.8333, 0.1662], ["Ga", 1.0, 0.3333, 0.1662], ["N", 0.0, 0.5, 0.1798], ["N", 0.1667, 0.8333, 0.1798], ["N", 0.0, 0.0, 0.1798], ["N", 0.1667, 0.3333, 0.1798], ["N", 0.3333, 0.6667, 0.1798], ["N", 0.3333, 0.1667, 0.1798], ["N", 0.5, 0.5, 0.1798], ["N", 0.6667, 0.8333, 0.1798], ["N", 0.5, 0.0, 0.1798], ["N", 0.6667, 0.3333, 0.1798], ["N", 0.8333, 0.6667, 0.1798], ["N", 0.8333, 0.1667, 0.1798], ["Ga", 0.0, 0.5, 0.2216], ["Ga", 0.1667, 0.8333, 0.2216], ["Ga", 0.0, 0.0, 0.2216], ["Ga", 0.1667, 0.3333, 0.2216], ["Ga", 0.3333, 0.6667, 0.2216], ["Ga", 0.3333, 0.1667, 0.2216], ["Ga", 0.5, 0.5, 0.2216], ["Ga", 0.6667, 0.8333, 0.2216], ["Ga", 0.5, 0.0, 0.2216], ["Ga", 0.6667, 0.3333, 0.2216], ["Ga", 0.8333, 0.6667, 0.2216], ["Ga", 0.8333, 0.1667, 0.2216], ["N", 0.1667, 0.6667, 0.2352], ["N", 0.3333, 1.0, 0.2352], ["N", 0.1667, 0.1667, 0.2352], ["N", 0.3333, 0.5, 0.2352], ["N", 0.5, 0.8333, 0.2352], ["N", 0.5, 0.3333, 0.2352], ["N", 0.6667, 0.6667, 0.2352], ["N", 0.8333, 1.0, 0.2352], ["N", 0.6667, 0.1667, 0.2352], ["N", 0.8333, 0.5, 0.2352], ["N", 0.0, 0.8333, 0.2352], ["N", 1.0, 0.3333, 0.2352], ["H", 0.3333, 1.0, 0.257], ["H", 0.1667, 0.1667, 0.257], ["H", 0.3333, 0.5, 0.257], ["H", 0.5, 0.8333, 0.257], ["H", 0.6667, 0.6667, 0.257], ["H", 0.6667, 0.1667, 0.257], ["H", 0.8333, 0.5, 0.257], ["H", 0.0, 0.8333, 0.257], ["H", 1.0, 0.3333, 0.257], ["N", 0.014, 0.4017, 0.6756], ["Y", 0.0124, 0.8429, 0.7148], ["Y", 0.2432, 0.7104, 0.864], ["O", 0.5337, 0.199, 0.6999], ["O", 0.3097, 0.7449, 0.7703], ["O", 0.5814, 0.6423, 0.7701], ["O", 0.1152, 0.5661, 0.8337], ["O", 0.4425, 0.2833, 0.9014], ["O", 0.8041, 0.887, 0.8491], ["O", 0.0474, 0.5415, 0.7709], ["N", 0.1983, 0.8583, 0.6401], ["Y", 0.6659, 0.7098, 0.8149], ["O", 0.5799, 0.7234, 0.9177], ["Y", 0.7208, 0.54, 0.7665], ["O", 0.5656, 0.8448, 0.827], ["O", 0.9189, 0.281, 0.8961], ["O", 0.2651, 0.4036, 0.7642], ["O", 0.3289, 0.7015, 0.6391], ["O", 0.7636, 0.5275, 0.9048], ["Y", 0.1864, 0.1811, 0.9346], ["Si", 0.9766, 0.2635, 0.6552], ["O", 0.6681, 0.1307, 0.8006], ["O", 0.4062, 0.1148, 0.8032], ["O", 0.4103, 0.9016, 0.6815], ["Si", 0.3686, 0.1199, 0.89], ["Y", 0.0057, 0.96, 0.8687], ["O", 0.6152, 0.2906, 0.6402], ["Y", 0.1549, 0.4419, 0.8014], ["O", 0.7108, 0.011, 0.8989], ["Y", 0.3896, 0.8013, 0.7233], ["O", 0.8627, 0.7943, 0.9025], ["O", 0.1432, 0.9925, 0.83], ["O", 0.7089, 0.1875, 0.8596], ["Y", 0.3998, 0.2816, 0.6714], ["O", 0.9111, 0.6837, 0.859], ["N", 0.0201, 0.9778, 0.6352], ["Si", 0.8856, 0.9582, 0.6558], ["Y", 0.5898, 0.4081, 0.9366], ["O", 0.796, 0.1416, 0.9606], ["N", 0.793, 0.6852, 0.7274], ["O", 0.1077, 0.7963, 0.7855], ["O", 0.393, 0.1465, 0.855], ["O", 0.7992, 0.4218, 0.7988], ["O", 0.1665, 0.6833, 0.9092], ["Si", 0.1704, 0.9955, 0.6502], ["O", 0.1642, 0.3372, 0.9607], ["O", 0.6751, 0.212, 0.9176], ["O", 0.2871, 0.3441, 0.6999], ["O", 0.319, 0.8904, 0.8345], ["Y", 0.3786, 0.4412, 0.8678], ["O", 0.9999, 0.0086, 0.9601], ["Si", 0.5963, 0.3378, 0.7202], ["O", 0.2027, 0.048, 0.8969], ["Y", 0.815, 0.9342, 0.9326], ["Y", 0.1643, 0.4913, 0.932], ["O", 0.9077, 0.1028, 0.671], ["O", 0.9883, 0.09, 0.9064], ["O", 0.5738, 0.9334, 0.7508], ["Y", 0.3668, 0.3069, 0.7907], ["O", 0.3719, 0.2171, 0.9595], ["O", 0.1554, 0.8309, 0.9594], ["Y", 0.9634, 0.6187, 0.8162], ["Y", 0.722, 0.8491, 0.7471], ["Y", 0.016, 0.9416, 0.7866], ["O", 0.8068, 0.9302, 0.791], ["Y", 0.6056, 0.8103, 0.8735], ["O", 0.0068, 0.166, 0.8555], ["O", 0.5068, 0.5346, 0.9601], ["N", 0.1949, 0.3527, 0.8987], ["N", 0.1274, 0.3059, 0.6379], ["O", 0.6511, 0.8164, 0.966], ["O", 0.9724, 0.288, 0.7372], ["O", 0.4888, 0.9817, 0.6334], ["O", 0.5736, 0.4376, 0.8116], ["O", 0.3039, 0.1357, 0.6347], ["Y", 0.9691, 0.663, 0.9341], ["O", 0.5227, 0.028, 0.961], ["Si", 0.1499, 0.7113, 0.763], ["Y", 0.6825, 0.6645, 0.6878], ["O", 0.5514, 0.7233, 0.7105], ["Si", 0.5174, 0.6846, 0.9494], ["Si", 0.3041, 0.0268, 0.8297], ["O", 0.0076, 0.5131, 0.9583], ["Y", 0.3331, 0.8627, 0.9353], ["N", 0.1396, 0.7394, 0.728], ["Si", 0.3478, 0.8548, 0.65], ["Y", 0.1141, 0.2093, 0.7357], ["Y", 0.8126, 0.0745, 0.8253], ["Si", 0.7867, 0.6492, 0.8821], ["O", 0.8307, 0.2144, 0.635], ["O", 0.5806, 0.4424, 0.6972], ["O", 0.8438, 0.7073, 0.7971], ["Y", 0.8263, 0.2771, 0.7698], ["O", 0.4595, 0.4806, 0.6432], ["O", 0.8782, 0.8521, 0.6799], ["O", 0.6373, 0.6157, 0.8669], ["O", 0.6751, 0.3064, 0.9648], ["O", 0.7322, 0.8751, 0.639], ["Y", 0.0343, 0.4928, 0.7183], ["Si", 0.0349, 0.2339, 0.8871], ["Y", 0.6219, 0.2731, 0.8256], ["O", 0.9623, 0.2537, 0.7995], ["O", 0.5072, 0.3523, 0.7473], ["Y", 0.4229, 0.5153, 0.7332], ["O", 0.9642, 0.978, 0.7401], ["N", 0.3627, 0.6798, 0.9563], ["Y", 0.4814, 0.9224, 0.7945], ["O", 0.3874, 0.6425, 0.8708], ["O", 0.1891, 0.0344, 0.6834], ["O", 0.7483, 0.3806, 0.7339], ["O", 0.2656, 0.5739, 0.7121], ["O", 0.4123, 0.006, 0.8995], ["Si", 0.6692, 0.1674, 0.9509], ["Y", 0.2529, 0.4892, 0.6686], ["Y", 0.6313, 0.141, 0.6652], ["O", 0.7992, 0.6221, 0.9617], ["O", 0.1852, 0.1336, 0.7716], ["O", 0.2961, 0.3932, 0.826], ["Si", 0.7493, 0.1715, 0.8917]]}, "definitions": "The barrier for holes is the channel's valence edge less the insulator's, and that for electrons is the insulator's conduction edge less the channel's. By our own rule, the glass's valence edge passes over one filled level for every 20 anions, which in oxides usually puts it 0.2 to 0.7 eV under the highest, and with nitrogen can put it further. Its conduction edge passes over up to as many empty levels that are spread over fewer than ten atoms.", "run_times": ["r²SCAN and HSE06 on the channel's crystal (4 atoms): 11 s on 16 vCPUs (Intel Xeon).", "melt, quench and vibrations of the glass with PET-MAD, 6 runs (103 atoms): 1,673 to 2,345 s each on 4 vCPUs (AMD EPYC).", "r²SCAN relaxation of the glass in the DFT code, 6 runs (103 atoms): 147 to 451 s each on 16 vCPUs (AMD EPYC, Intel Xeon).", "levels of the glass in the DFT code, once with HSE06 and twice with dielectric-dependent PBE0, 6 runs (103 atoms): 207 to 325 s each on 16 vCPUs (AMD EPYC, Intel Xeon).", "melt and quench of the insulator on the channel with PET-MAD, 10 runs (287 atoms): 1,504 to 4,053 s each on 16 vCPUs (AMD EPYC).", "r²SCAN relaxation of the stack in the DFT code, 10 runs (377 atoms): 368 to 850 s each on 16 vCPUs (AMD EPYC, Intel Xeon)."]}